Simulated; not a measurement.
{"material": "amorphous As₅Se₅₁S₄₄", "nominal_atomic_percent": {"As": 5.0, "S": 44.0, "Se": 51.0}, "how_its_cells_were_made": "A learned potential (a NEP) cooled 6 melts of about 100 atoms (starting temperature 1200 K) at 0.7 K/ps, under 0.3 GPa, and another, PET-MAD, annealed them. VASP, in r²SCAN+rVV10 without spin, then relaxed each glass's atoms and volume at 0 K. The melts were cooled under a load, which was chosen to bring six trial glasses near their measured densities. So fast a quench leaves more disorder than a real glass has, and the composition may really crystallise or unmix.", "cell": "Number 6 of 6. One cell's values scatter about the glass's.", "atoms_in_the_cell": {"As": 6, "S": 44, "Se": 51}, "structure": {"method": "A learned potential's quench, last relaxed in r²SCAN+rVV10 by our DFT code.", "cubic_cell_side_angstrom": 14.368, "positions_angstrom": {"As": [[0.86, 10.97, 10.78], [4.89, 6.8, 12.3], [10.59, 2.48, 14.23], [10.4, 11.21, 11.98], [8.37, 7.66, 1.98], [7.25, 5.87, 4.7]], "S": [[11.92, 4.19, 11.29], [7.68, 0.55, 4.73], [0.35, 4.51, 7.17], [2.14, 4.61, 12.74], [0.45, 6.17, 5.97], [6.91, 6.0, 2.5], [8.74, 1.77, 13.11], [2.26, 3.89, 3.96], [13.92, 2.71, 1.87], [11.81, 6.58, 8.09], [12.72, 13.54, 6.62], [5.23, 13.18, 2.44], [12.36, 10.96, 13.14], [3.84, 13.93, 3.8], [1.54, 10.04, 12.74], [10.29, 5.56, 0.89], [4.32, 13.46, 10.14], [7.17, 6.4, 9.5], [2.44, 10.3, 9.31], [11.87, 10.33, 7.51], [4.25, 5.05, 8.39], [11.33, 8.84, 1.11], [9.37, 3.77, 1.27], [2.89, 11.52, 13.33], [5.57, 4.37, 5.09], [14.25, 12.77, 0.92], [4.78, 6.36, 0.16], [10.28, 11.13, 8.5], [3.69, 3.74, 9.88], [2.78, 0.41, 10.34], [13.9, 8.02, 3.36], [5.0, 0.78, 13.85], [6.18, 13.77, 12.74], [6.68, 11.98, 8.4], [1.11, 8.0, 2.03], [4.62, 10.62, 13.78], [14.18, 2.96, 5.91], [12.41, 8.99, 13.73], [6.04, 0.05, 10.84], [12.92, 0.1, 12.55], [5.18, 6.78, 9.01], [2.12, 12.85, 3.62], [10.67, 7.02, 9.69], [9.75, 13.01, 13.2]], "Se": [[10.04, 5.08, 10.74], [0.5, 13.66, 13.38], [6.36, 9.84, 8.36], [0.41, 13.97, 2.7], [9.4, 11.52, 2.78], [5.79, 10.4, 11.82], [7.41, 9.28, 4.91], [7.97, 11.12, 0.88], [12.68, 2.52, 9.85], [9.82, 0.56, 5.66], [2.13, 9.91, 2.42], [6.21, 0.46, 6.32], [13.3, 5.63, 14.08], [13.76, 4.91, 1.91], [8.16, 8.95, 7.11], [7.84, 11.6, 4.49], [9.41, 0.17, 7.88], [6.8, 8.35, 12.22], [3.86, 9.42, 3.96], [6.66, 9.35, 1.66], [3.5, 3.38, 2.29], [1.02, 6.4, 13.28], [6.29, 4.84, 12.04], [12.26, 11.57, 5.7], [7.25, 3.12, 8.46], [9.4, 2.26, 8.98], [6.09, 0.54, 1.36], [10.87, 0.69, 1.48], [10.89, 5.3, 4.69], [2.63, 6.52, 5.51], [11.22, 12.46, 10.07], [9.59, 0.34, 11.67], [12.56, 9.66, 2.76], [14.21, 13.19, 8.18], [1.65, 4.23, 10.58], [1.64, 2.02, 5.14], [1.97, 13.54, 7.26], [5.48, 12.63, 6.59], [8.84, 6.84, 14.12], [2.56, 1.21, 8.25], [13.59, 9.16, 10.61], [5.57, 4.27, 14.27], [0.14, 7.91, 8.83], [10.86, 7.15, 6.1], [12.11, 2.01, 2.97], [2.91, 8.83, 6.02], [7.93, 5.25, 7.75], [2.35, 8.08, 9.53], [5.6, 2.91, 3.46], [8.9, 4.09, 5.0], [14.08, 1.77, 11.48]]}}, "density": {"method": "The volume that VASP's r²SCAN+rVV10 gave after the learned potential's quench.", "known_error": "It was about 4% under the measured density in 32 chalcogenide glasses and films.", "g_per_cm3": 3.3}, "thermal_conductivity": {"method": "Calculated by the harmonic theory of Allen and Feldman, in r²SCAN+rVV10 without spin, by our plane-wave PAW DFT code. That relaxed the cell's atoms again at its volume, to 0.003 eV/Å, and found its force constants by perturbation theory, at 300 eV and Γ. They were interpolated to 4×4×4 wavevectors, with the long-ranged forces of the Born charges. A mode's diffusivity sums its couplings to the others by the heat flux, and we gave that sum's delta function a Gaussian's standard deviation of 0.43 meV, which is four spacings of the lower half of the modes. The modes have Bose–Einstein statistics, and the structure is frozen at every temperature. Anharmonicity, the long free paths of sound waves, any electrons' heat and a film's interfaces are left out.", "known_error": "It usually reads low, and it failed its check on changes. For about 35 chalcogenide glasses and films at room temperature, it gave a median of about 0.75 of the measured value, and 0.6 to 1.15 for eight in ten. Most bulk selenides read about 0.7, as did Ge₂Sb₂Te₅, the best-measured film, while one laboratory's films and two Te-rich glasses mostly read high. It followed the changes among bulk Ge–Ga–Se glasses, but among like tellurides it did worse than assuming none. Other temperatures are unchecked, and many such glasses soften or crystallise below 600 K.", "at_300_k_w_per_m_k": 0.131, "along_x_y_and_z_at_300_k_w_per_m_k": [0.126, 0.135, 0.133], "by_temperature_w_per_m_k": {"100 K": 0.122, "150 K": 0.128, "200 K": 0.13, "250 K": 0.131, "300 K": 0.131, "400 K": 0.132, "500 K": 0.132, "600 K": 0.133}}, "dielectric_response": {"method": "Perturbation theory in r²SCAN+rVV10 by our DFT code, on one shifted k-point, with the ions' part from the harmonic modes at Γ. One soft mode can dominate that part in a cell.", "known_error": "These weren't checked against measurements, and defect levels in a quenched cell's gap can inflate them. In 99 chalcogenide cells the electronic constant was a median 6% above that of a method in VASP, and the static one 9%.", "electronic_dielectric_constant": 5.97, "static_dielectric_constant": 6.82, "mean_born_charges_e": {"As": 1.57, "S": -0.27, "Se": 0.05}}, "run_times": ["r²SCAN+rVV10 relaxation, perturbation theory with a field and Allen–Feldman sums in our DFT code (101 atoms): 835 s on 16 vCPUs (AMD EPYC)."]}